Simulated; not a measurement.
{"formula": "Ca2AgF6", "space_group": "P-1", "property": "refractive index and optical absorption", "method": {"name": "r²SCAN by independent particles, moved to HSE06's gap, without excitons, local fields, phonons or spin–orbit coupling", "program": "dft", "known_error": "We have no test on magnets, and in our tests on 54 other crystals with direct gaps over 1.2 eV, it missed the refractive index measured below the gap by 3% on average."}, "notes": ["The onsets share the error of HSE06's gap. We have no test on such magnets, and in our tests on 44 magnetic insulators of 3d metals HSE06 missed the measured gap by 0.7 eV on average.", "Coordinates of k are in the reciprocal axes of the conventional cell.", "The remaining notes are on the crystal's structure and ground state.", "r²SCAN can choose the wrong magnetic order, or give one to a crystal that really has none."], "caution": "Some of these results are doubtful; see the notes after them.", "structure": {"cell": {"a": 3.901, "b": 5.453, "c": 6.442, "alpha": 108.82, "beta": 106.23, "gamma": 94.37}, "sites": [["Ag", "1a", 0, 0, 0], ["Ca", "2i", 0.3256, 0.3341, 0.6652], ["F", "2i", 0.1615, 0.4628, 0.3456], ["F", "2i", 0.1889, 0.9513, 0.3291], ["F", "2i", 0.4539, 0.2563, 0.0134]], "relaxed_in": "r²SCAN", "starting_structure": "a calculated one from the Alexandria database"}, "values": {"refractive_index_at_long_wavelengths": 1.59, "electronic_permittivity": 2.52, "refractive_index_at_589_nm": 1.62, "refractive_index_at_589_nm_by_polarisation": {"at 41° from b": 1.51, "at 52° from a": 1.63, "at 42° from c": 1.72}, "birefringence_at_long_wavelengths": 0.172, "birefringence_at_589_nm": 0.21, "abbe_number": 19, "onset_of_direct_absorption_at_1_per_μm_eV": 3.05, "onset_above_band_gap_eV": 0.17, "onset_of_direct_absorption_at_10_per_μm_eV": 4.72, "direct_absorption_at_589_nm_per_μm": 0, "efficiency_of_an_ideal_solar_cell_0.5_μm_thick_by_direct_absorption_percent": 3.0}, "ground_state": {"method": "r²SCAN", "program": "dft", "energy_above_hull_meV_per_atom": 39, "magnetic_order": "ferromagnetic"}, "notes_on_the_results": {"notes": ["Every transition is moved up by 1.77 eV, which makes the least direct gap 3.03 eV, as in HSE06. The band gap in HSE06 is 2.88 eV, and without phonons nothing is absorbed between the two.", "The transition across r²SCAN's least direct gap, at a point near k = (−0.05, 0.06, 0.2), is forbidden or nearly so: its Kane energy 2|p|²/m is under 0.01 eV. No transition at that point up to 3.0 eV higher has a mean Kane energy of 1 eV.", "Some polarisation reaches 1 per μm at 3.03 eV, but from 3.47 to 3.65 eV none does, and only at 6.45 eV do they all. The first polarisation lies at 31° from a and the last at 45° from b, 53° apart. In between, the strongest absorption falls back to 0.00 per μm, at 3.57 eV.", "Up to 10 eV, the mean ε₂, smoothed by 0.1 eV, has peaks of 0.42 at 3.3 eV, 0.39 at 3.9 eV, 1.5 at 5.1 eV and 1.0 at 6.3 eV.", "Sunlight (AM1.5G) offers 2.5 mA/cm² above the band gap of 2.88 eV, of which a film 500 nm thick on a mirror, with no reflection at its front, absorbs 1.3 by direct transitions. With only the radiative loss of a perfect absorber with that gap, a film's efficiency would be 3.0%. That is as uncertain as the absorption near the edge.", "The shift exceeds the gap that it corrects, so the strength of the absorption near the edge is uncertain. Where that absorption is strong, the index is uncertain too, even at long wavelengths. In a magnet one shift for all transitions is crude, and those within an ion's own shell, which colour many such crystals, are missing.", "A weaker band lies below the main absorption, and the onset at 1 per μm may be either's.", "The remaining notes are on the crystal's structure and ground state.", "The crystal's relaxation began in space group Immm with 9 atoms in the primitive cell, and didn't keep that symmetry.", "Without a U, the gap in r²SCAN of a compound with moments on an open d shell can be several times too narrow."]}, "run_times": {"this_property": ["HSE06 single point with band energies (9 atoms, 72 k-points, bands at 7 k-points, spin-polarised): 39 s on 16 vCPUs (AMD EPYC).", "r²SCAN single point with independent-particle optics, 2 runs (9 atoms, 330 k-points, spin-polarised): 38 s (1 k-point for the optics, 23 empty bands) and 3.7 min (38 empty bands, k·p interpolation between the k-points) on 16 vCPUs (AMD EPYC).", "Together these used 80 vCPU-minutes."]}}